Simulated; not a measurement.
{"step": "C2H2* → 2 CH*", "covered_by": "Si*, 16 in the cell, or 15.9 a nm²", "face": "Rh(111)", "about": "Part of a network of reactions for the thermal atomic layer deposition of Rh on itself. The slab was cut from the crystal at rev-vdW-DF2's lattice (a = 3.811 Å), and is 6.6 Å thick, with its lowest 50% of atoms held. In rev-vdW-DF2's tests of this slab with Cl, CO and an adatom, a finer k-mesh than the energies' moved an energy of adsorption by up to 0.01 eV (0.6%), a wider cell (where the site was the same) by 0.04 eV (2.1%), and more held layers by 0.06 eV (3.0%), where the percentages are of those energies' mean size. The clean slab has no moment in rev-vdW-DF2, but r²SCAN+rVV10 has a magnetic state that is 3 meV an atom lower, which isn't used.", "method": "Plane-wave PAW DFT in our DFT code. rev-vdW-DF2 made the structures and vibrations, from starts that learned potentials proposed, and r²SCAN+rVV10, optB88-vdW and RPBE are single points on those structures. optB88-vdW is close kin to rev-vdW-DF2, so their agreement shows little. RPBE has no dispersion, so it binds large fragments too weakly, to the slab and to each other. A star marks what is adsorbed. Energies are electronic, with no zero-point energy unless they say so. PET-MAD ran with D3 dispersion. The slab is Rh64, with its lowest 32 atoms held, in a cell of 1.01 nm² by 25 Å, with a dipole correction. Its k-mesh is 2×2 shifted for structures and 3×3 shifted for energies, which are extrapolated from a Gaussian smearing of 0.2 eV. Each energy had a search for lower electronic states. rev-vdW-DF2's also tested for a magnet, and the other methods have spin only where it found one. In a bond or a structure the slab's atoms are marked (s) and the layer's (l), and z is from the slab's highest atom under the layer alone. Atoms count as bonded within 1.22 times the sum of their covalent radii plus 0.1 Å, and hollows of different stacking aren't told apart. Wavenumbers are with the slab held still, so by the reduced mass the stretch of a bond to one of its atoms is too low, by up to about half where that atom is much the lighter. The layer is held still too, so the stretch of a heavy atom's bond to one of its light atoms can be several times too low. The layer serves as the surface. Its atoms stay near their places in the lowest arrangement found in which all touch the slab, and none of the slab's moves by over about 1.8 Å. Each energy is taken against that layer alone. Whatever the equation names is added to the whole layer. Whether such a layer would form, or last at a process's temperature, isn't tested here. Each reactant and product is at its lowest found, in a cell of its own with the whole layer.", "the_layer_alone_in_rev-vdW-DF2": {"copies_by_their_bonds": {"Si to 3 Rh": 16}, "contacts_of_bonding_length_between_copies": {"Si–Si": 48}}, "search": "The learned potential PET-MAD began 18 scans and 40 guesses with the bonds half made, and refined the lowest. DFT tried 2 of its lowest paths, and a lower one may exist. Moves between sites are taken to be faster than the step.", "known_errors": ["Against 15 barriers of small molecules on Ru, Rh, Ir and NiAl, derived from measurements (three are those of functionals that match molecular beams, one of them RPBE), the mean absolute error was 0.41 eV (46% of the mean size) in rev-vdW-DF2, 0.50 (55%) in r²SCAN+rVV10, 0.35 (39%) in optB88-vdW and 0.16 (18%) in RPBE. On average rev-vdW-DF2 put the 7 from the gas 0.56 eV (77%) too low, the 5 splittings on the surface 0.29 eV (31%) too low and the 3 recombinations 0.28 eV (22%) too high. In rev-vdW-DF2, 29 differences between them of over 0.2 eV (0.87 on average) were 58% off, and 86% had the right sign. So rev-vdW-DF2 missed our pass mark (0.2 eV and 25%, with differences under 50% off and 85% right in sign). RPBE met it. Trends between faces are barely tested. No measured case had a halogen, a precursor or a large ligand, or was on Mo or a silicide.", "That check is of clean faces. Among spectators only two values were checked, water's binding among O on Ru and CO's barrier to burning among O on Rh (with 0.44 of a layer, against the measured 0.5), and the mean absolute error was 0.18 eV (20% of the mean size) in rev-vdW-DF2, 0.33 (37%) in r²SCAN+rVV10, 0.18 (21%) in optB88-vdW and 0.27 (30%) in RPBE. These are too few for a pass.", "A lower arrangement may exist. A fragment that is no step's reactant has seldom had such a start.", "Of 161 random states and tops on covered faces, a search twice as long from another seed found one lower by over 0.1 eV for 29 (18%), by 1.12 eV at most, and only a higher one for 25. It found one for 1 of the 2 that had none.", "In 14 random cases with no spin in the narrower cells, VASP's r²SCAN+rVV10 gave the saddles' heights over their two ends within 0.008 eV of this program's on average (1.0% of their mean size), and 0.04 eV at worst."], "outcome": "The top is a saddle that was converged on DFT's forces, with a negative curvature along its mode. DFT relaxations from its two sides gave the structures before and after it. Those could stop at 0.05 eV/Å, so either may be a shelf and no true minimum.", "top_above_the_reactants_eV": {"covered": {"rev-vdW-DF2": 1.0, "r²SCAN+rVV10": 0.98, "optB88-vdW": 1.03, "RPBE": 0.99, "range": "0.05 eV, 5% of their mean size (0.05 eV without RPBE)"}, "clean": {"rev-vdW-DF2": 0.68, "r²SCAN+rVV10": 0.65, "optB88-vdW": 0.73, "RPBE": 0.72}}, "top_above_the_free_molecule_eV": {"covered": {"rev-vdW-DF2": -1.05, "r²SCAN+rVV10": -1.43, "optB88-vdW": -0.93, "RPBE": -0.43, "range": "1.00 eV, 104% of their mean size (0.50 eV without RPBE)", "signs": "agree"}, "clean": {"rev-vdW-DF2": -2.18, "r²SCAN+rVV10": -2.5, "optB88-vdW": -1.98, "RPBE": -1.37}}, "top_above_the_products_eV": {"covered": {"rev-vdW-DF2": 1.42, "r²SCAN+rVV10": 1.62, "optB88-vdW": 1.43, "RPBE": 1.48, "range": "0.20 eV, 13% of their mean size (0.20 eV without RPBE)"}, "clean": {"rev-vdW-DF2": 1.14, "r²SCAN+rVV10": 1.21, "optB88-vdW": 1.13, "RPBE": 1.13}}, "reaction_energy_eV": {"covered": {"rev-vdW-DF2": -0.41, "r²SCAN+rVV10": -0.64, "optB88-vdW": -0.4, "RPBE": -0.49, "range": "0.24 eV, 49% of their mean size (0.24 eV without RPBE)", "signs": "agree"}, "clean": {"rev-vdW-DF2": -0.46, "r²SCAN+rVV10": -0.57, "optB88-vdW": -0.4, "RPBE": -0.4}}, "rise_of_the_top_from_the_clean_face_eV": {"rev-vdW-DF2": 1.13, "r²SCAN+rVV10": 1.07, "optB88-vdW": 1.05, "RPBE": 0.95, "range": "0.18 eV, 17% of their mean size (0.08 eV without RPBE)", "signs": "agree"}, "rates": {"about": "By transition-state theory, at kT/h over the highest in free energy of the top and the two sides, with no tunnelling, diffusion or count of equivalent paths. Where two fragments meet, a constant is per site, and is to be multiplied by both coverages. The adsorbate's atoms vibrate harmonically on a rigid slab, with imaginary modes and those under 50 cm⁻¹ raised to that, which understates the entropy of what is loosely bound. They leave out the layer's own vibrations and the entropy of its arrangements.", "°C": [200, 300, 400], "forward": {"rev-vdW-DF2_zero_point_change_to_the_top_eV": -0.07, "rev-vdW-DF2_prefactor_over_the_top_at_300_°C_per_s": "6.0e+12", "log10_rate_constant_per_s": {"rev-vdW-DF2": [2.7, 4.5, 5.8], "r²SCAN+rVV10": [2.9, 4.7, 5.9], "optB88-vdW": [2.4, 4.3, 5.6], "RPBE": [2.9, 4.6, 5.9], "range": [0.5, 0.4, 0.3], "range_without_RPBE": [0.5, 0.4, 0.3]}}, "backward": {"rev-vdW-DF2_zero_point_change_to_the_top_eV": -0.04, "rev-vdW-DF2_prefactor_over_the_top_at_300_°C_per_s": "1.3e+13", "log10_rate_constant_per_s": {"rev-vdW-DF2": [-1.6, 1.0, 2.8], "r²SCAN+rVV10": [-3.8, -0.8, 1.3], "optB88-vdW": [-1.8, 0.9, 2.7], "RPBE": [-2.4, 0.4, 2.3], "range": [2.2, 1.8, 1.5], "range_without_RPBE": [2.2, 1.8, 1.5]}}, "from_the_gas": {"about": "Of an ideal gas that is trapped at every collision, and then either leaves or takes this step, on 15 sites a nm².", "collisions_per_site_and_s_at_10_Pa": [16000.0, 14000.0, 13000.0], "log10_chance_per_collision": {"rev-vdW-DF2": [0.0, 0.0, 0.0], "r²SCAN+rVV10": [0.0, 0.0, 0.0], "optB88-vdW": [0.0, 0.0, 0.0], "RPBE": [-0.2, -0.6, -1.0], "range": [0.2, 0.6, 1.0], "range_without_RPBE": [0.0, 0.0, 0.0]}}}, "in_rev-vdW-DF2": {"apart": {"C2H2*": "C to 1 Si; C to 2 Si", "CH*": "C to 3 Si"}, "along_the_path": {"before": {"eV_against_the_top_on_the_structures_mesh": -0.98, "parting_C1–C3_Å": 1.51, "bonded": "C to 2 Si (×2)"}, "top": {"eV_against_the_top_on_the_structures_mesh": 0.0, "parting_C1–C3_Å": 2.04, "bonded": "C to 2 Si; C to 3 Si"}, "after": {"eV_against_the_top_on_the_structures_mesh": -1.58, "parting_C1–C3_Å": 2.99, "bonded": "C to 3 Si (×2)"}}, "at_the_top": {"bonds_to_the_slab_Å": {"C1–Si(l)": [1.86, 1.89], "C3–Si(l)": [1.89, 2.04, 2.07]}, "own_bonds_Å": {"C1–H2": 1.09, "C3–H4": 1.1}, "bader_charge_e": -2.66, "bader_charges_e": {"C1": -1.37, "H2": 0.09, "C3": -1.46, "H4": 0.08}, "work_function_eV": {"the_layer_alone": 5.14, "with_it": 4.64}, "wavenumbers_cm-1": "485i 225 418 499 576 616 761 832 879 909 3042 3070", "structure_Å": "C1 0.00 0.00 3.11; H2 -0.20 -0.12 4.18; C3 2.04 0.03 3.06; H4 2.22 0.00 4.14; Si(l) -0.49 1.36 1.89; Si(l) 0.83 -1.13 1.90; Si(l) 3.47 -0.97 1.96; Si(l) 2.25 1.47 1.87"}}, "notes": ["On the clean face, the C–C distance is already 2.11 Å in the minimum before the saddle, which is past what counts as a bond."], "run_times": ["a search for a fragment's layers with the learned potential PET-MAD (84 atoms): 1,274 s on 16 vCPUs (AMD EPYC).", "anneals by molecular dynamics, and relaxations with a learned potential, and not DFT (80 atoms): 94 s on one shared H100.", "relaxations with a learned potential, and not DFT (80 atoms): 3 s on one shared H100.", "rev-vdW-DF2 relaxation of a slab in our DFT code, 4 runs (80 atoms): 31 to 125 s each on 16 vCPUs (AMD EPYC).", "rev-vdW-DF2 single point on a slab in our DFT code, with a search for lower electronic states, 4 runs (80 to 84 atoms): 25 to 755 s each on 16 vCPUs (AMD EPYC, Intel Xeon).", "a search for a fragment's poses with the learned potential PET-MAD (84 atoms): 195 s on 16 vCPUs (AMD EPYC).", "a search for a step's saddles with the learned potential PET-MAD (84 atoms): 1,147 s on 16 vCPUs (Intel Xeon).", "rev-vdW-DF2 search for a saddle and its ends in our DFT code, with the learned potential PET-MAD choosing the steps (84 atoms): 723 s on 16 vCPUs (AMD EPYC).", "r²SCAN+rVV10 single point on a slab in our DFT code, with a search for lower electronic states, 2 runs (80 to 84 atoms): 162 to 192 s each on 16 vCPUs (AMD EPYC).", "optB88-vdW single point on a slab in our DFT code, with a search for lower electronic states, 2 runs (80 to 84 atoms): 74 to 135 s each on 16 vCPUs (Intel Xeon).", "RPBE single point on a slab in our DFT code, with a search for lower electronic states, 2 runs (80 to 84 atoms): 55 to 76 s each on 16 vCPUs (AMD EPYC, Intel Xeon).", "rev-vdW-DF2 force constants of an adsorbate by finite differences in our DFT code (84 atoms): 394 s on 16 vCPUs (AMD EPYC)."]}